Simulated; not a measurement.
{"formula": "Fe3B7O13F", "space_group": "R3c", "property": "effective masses", "method": {"name": "r²SCAN+U without spin–orbit coupling or phonons, as the bare bands' conductivity masses, averaged over each edge's carriers at 300 K", "program": "The DFT code and BoltzTraP2 26.3.1"}, "notes": ["A carrier's mass is the harmonic mean over directions.", "The distance to the next band is the least at one k-point, among the states within 0.1 eV of the edge.", "The masses are averaged over magnetic domains.", "The moments are held in their order, which a real crystal may have lost at 300 K. Another order, even of nearly the same energy, can halve or double a heavy mass.", "Values are capped at 50 mₑ. A heavier mass is only rough, and the interpolation's noise can make it far too light.", "These masses can depend strongly on the U, and with the same U two codes differed by a quarter in one of our tests. Real carriers in such a crystal may hop as small polarons, which are left out.", "The remaining notes are on the crystal's structure and ground state.", "In our tests on oxides, the gap in r²SCAN with a U missed measured ones by 0.5 eV on average, and was about as often too wide as too narrow.", "r²SCAN+U can choose the wrong magnetic order, or give one to a crystal that really has none."], "caution": "Some of these results are doubtful; see the notes after them.", "values": {"electron_mass_mₑ": "over 50", "electron_masses_by_direction_mₑ": {"in the ab plane": "over 50", "along c": "over 50"}, "electron_density_of_states_mass_mₑ": 22, "effective_density_of_conduction_states_at_300_K_per_cm3": 2.7e+21, "conduction_bottom_at": "Γ", "distance_to_the_next_conduction_band_of_its_spin_eV": 0.03, "hole_mass_mₑ": "over 50", "hole_masses_by_direction_mₑ": {"in the ab plane": "over 50", "along c": 48}, "hole_density_of_states_mass_mₑ": 24, "effective_density_of_valence_states_at_300_K_per_cm3": 2.9e+21, "valence_top_at": "Γ", "distance_to_the_next_valence_band_of_its_spin_eV": 0.0}, "structure": {"cell": {"a": 8.563, "c": 21.191}, "sites": [["Fe", "18b", 0.0542, 0.5246, 0], ["B", "6a", 0, 0, 0.1123], ["B", "18b", 0.005, 0.4989, 0.2594], ["B", "18b", 0.0995, 0.204, 0.4808], ["O", "6a", 0, 0, 0.497], ["O", "18b", 0.0256, 0.2272, 0.9229], ["O", "18b", 0.0258, 0.4439, 0.6976], ["O", "18b", 0.0722, 0.3745, 0.1389], ["O", "18b", 0.1609, 0.0027, 0.6149], ["F", "6a", 0, 0, 0.3103]], "relaxed_in": "r²SCAN+U (U = 2.5 eV on Fe)", "starting_structure": "a guess, made by putting other elements into another crystal's structure, and relaxing or resizing it with learned potentials"}, "ground_state": {"method": "r²SCAN+U", "program": "dft", "energy_above_hull_meV_per_atom": 0, "magnetic_order": "antiferromagnetic", "kind_of_order_is_decided_in_this_method": false}, "notes_on_the_results": {"notes": ["Electrons, whose edge lies at Γ: 190 mₑ in the ab plane and 63 along c, with a harmonic mean of 110. Their density-of-states mass, with all bands and valleys, is 22.5 mₑ. At the edge's own wavevector, the next band of its spin lies 0.07 eV higher. Among the states within 0.1 eV of the edge, that vertical distance falls to about 0.03 eV.", "Holes, whose edge lies at Γ: 150 mₑ in the ab plane and 47.8 along c, with a harmonic mean of 87. Their density-of-states mass, with all bands and valleys, is 23.7 mₑ. At the edge's own wavevector, the next band of its spin lies 0.04 eV lower. Among the states within 0.1 eV of the edge, that vertical distance falls to zero.", "The remaining notes are on the crystal's structure and ground state.", "The magnetic order is undecided, since the lowest states are too close to rank with confidence."], "on_the_method": {"known_error": "We have no test on magnets or on bands as narrow as its electrons' and holes', whose masses depend strongly on the functional and the U, and whose real carriers often hop as small polarons."}}, "run_times": {"this_property": ["r²SCAN+U single point with band energies, 4 runs (48 atoms, 108 k-points, spin-polarised): from 3.9 min (bands at 31 k-points) to 10 min (bands at 320 k-points) on 16 vCPUs (AMD EPYC), summing to 28 min.", "BoltzTraP2, band interpolation and Boltzmann transport (48 atoms, 18 bands, 70 irreducible k-points): 6 s on 4 vCPUs (AMD EPYC).", "Together these used 7.5 vCPU-hours."]}}